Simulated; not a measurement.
{"material": "amorphous SiO₂/largely crystalline HfO₂ with an oxide layer of 75% Ta and 25% Sn", "family": "dipole layers between amorphous silica and largely crystalline hafnia", "design": {"dopant": "Ta", "codopant": "Sn", "share": 25}, "added_cations_1e14_per_cm2": {"Sn": 1.81, "Ta": 5.44}, "method": "Learned potentials made this structure. NEP89 quenched the two films, and PET-MAD relaxed them, and then, with every mass set to 25 u, melted the middle of the stack at 5000 K, held it at 3200 K for 4.5 ps, cooled it to 1400 K in 9 ps and then to 100 K, and relaxed it. r²SCAN at 500 eV (PAW, Γ point, dipole correction) then relaxed it for up to 12 steps, towards 0.12 eV/Å. Atoms tagged 0 stayed where the potentials put them, and those tagged 2 moved as one body. The undoped stacks' and crystalline oxides' values were calculated beforehand in the DFT code, with the same PAW files. A threshold shift is the vacuum step of a blank, which is the same stack with a layer of HfO₂, less this stack's.", "check_against_measurements": "This method missed its check: for six elements, differences between mean shifts were 0.32 V off, where 0.25 was allowed and predicting no change gives 0.44. That supports a large change's direction, and not its size. The other quantities are unchecked. No measured shift was compared for Sn.", "limits": "There is no silicon channel, gate metal or fixed charge, and the layer was put at the interface by hand. The potentials have no explicit long-range electrostatics. PET-MAD's energies favour large dipoles more than r²SCAN's do, so it probably exaggerates differences between layers. The slab's free faces can set its gap. The melt's height is fixed by an assumed volume for each oxide, which the added thickness mostly repeats.", "note": "This is one small glass. Its step scatters from glass to glass by 0.6 to 1.2 V, depending on the layer, so only the mean of many is a prediction. A state's shares are as the DFT code divides it among the atoms, and another division would give other shares.", "zero_of_the_shifts": "The blank only adds HfO₂ to HfO₂, which should shift nothing, yet its vacuum step lies 0.26 ± 0.05 V from that of the stack with no layer, for an unknown cause. So the zero of these shifts is unsure by about that much, and those from the blank were mostly more negative than the measured ones. This layer's mean shift is negative from the blank and positive from the stack with no layer, so the calculation doesn't show which way it moves a threshold.", "threshold_shift_of_all_cells_V": {"mean": -0.155, "standard_error": 0.073, "cells": 118, "mean_from_the_stack_with_no_layer": 0.145}, "r2SCAN": {"vacuum_step_hafnia_less_silica_eV": -1.171, "slab_gap_eV": 3.223, "highest_filled_state_shares": {"Si": 0.0, "O": 0.94, "Hf": 0.05, "Ta": 0.01, "Sn": 0.0}, "lowest_empty_state_shares": {"Si": 0.02, "O": 0.51, "Hf": 0.02, "Ta": 0.18, "Sn": 0.27}, "threshold_shift_V": -0.373, "largest_force_left_eV_per_angstrom": 0.118, "dopants": {"Sn": {"effective_coordination_number": 4.4, "oxygen_bond_angstrom": 1.987, "share_of_its_oxygens_on_Si": 0.38, "share_of_its_oxygens_on_Hf": 0.12}, "Ta": {"effective_coordination_number": 4.73, "oxygen_bond_angstrom": 1.93, "share_of_its_oxygens_on_Si": 0.21, "share_of_its_oxygens_on_Hf": 0.5}}, "Si_O_Si_bridges": 42, "oxygens_on_one_Si": 12, "O_O_bonds": 0}, "structure_from_the_learned_potentials": {"cell_angstrom": [10.5, 10.5, 30.0], "elements": "Si O Si Si Si O O O O Si O O Si O O O O O Si O O Si O O Si Si O Si O Si O O O O Si O O Si O Si O O O Si Si O Si Si Si O Si O O O Si O O O O O O O O Si O O O O O Si O O Hf O Hf O O O O O O Hf O O O Hf Hf O Hf O O Hf Hf Hf O O Hf O Hf O O Hf Hf Hf O Hf O O O Hf O O Hf Hf Hf O O O O O O Hf O O Hf O O O O O O O O O O Hf O O Hf Hf O O O O O O O O Ta O O O Sn Ta O Ta O O O O O O O Ta O O Ta Ta O Sn O", "tags": "000010011100010000011100110110011101101110000110110000111001101111001000221212122212212122222111211121122122221122122121122111222221111112111111111111111111111111111111111", "positions_angstrom": [[8.664, 9.329, 6.436], [10.185, 8.838, 6.375], [7.684, 6.596, 6.289], [7.259, 2.282, 8.715], [8.959, 8.712, 11.376], [2.057, 10.131, 6.357], [5.978, 1.662, 7.922], [3.205, 5.775, 11.989], [5.39, 5.318, 10.655], [2.8, 2.403, 9.272], [9.453, 3.037, 5.443], [3.985, 9.291, 7.833], [4.941, 5.082, 6.463], [10.306, 0.241, 9.532], [10.035, 4.465, 7.692], [1.264, 8.725, 8.421], [8.048, 9.364, 7.956], [1.68, 3.224, 8.489], [7.469, 8.053, 8.756], [3.856, 0.808, 12.285], [3.806, 7.304, 9.985], [2.471, 8.989, 14.207], [6.226, 5.941, 5.946], [8.746, 0.332, 5.826], [5.3, 4.361, 9.375], [4.467, 6.498, 11.266], [8.416, 2.32, 7.6], [9.271, 0.973, 10.576], [2.034, 2.291, 10.704], [5.539, 1.998, 6.376], [4.389, 0.881, 6.105], [2.796, 3.035, 15.649], [2.061, 10.01, 10.618], [7.859, 1.416, 9.93], [3.386, 0.126, 7.147], [2.383, 1.144, 17.43], [0.496, 4.574, 10.19], [2.026, 5.938, 6.31], [8.874, 10.316, 11.657], [3.424, 9.96, 11.509], [6.782, 3.721, 9.246], [6.88, 1.986, 5.453], [7.811, 8.13, 5.688], [4.512, 8.522, 9.134], [0.859, 4.606, 8.606], [9.972, 2.288, 11.24], [9.299, 2.499, 16.208], [1.22, 8.806, 6.8], [0.778, 3.244, 11.132], [4.175, 3.204, 9.535], [9.922, 4.499, 6.063], [8.8, 5.603, 5.667], [1.813, 5.718, 7.911], [5.887, 7.891, 8.615], [2.659, 4.616, 12.954], [6.459, 3.5, 19.018], [3.479, 8.042, 15.089], [4.932, 5.23, 8.066], [3.539, 5.602, 5.844], [10.448, 8.423, 10.777], [3.024, 8.874, 12.685], [0.9, 5.006, 5.546], [4.588, 9.609, 10.4], [0.796, 9.453, 9.81], [7.901, 8.156, 10.281], [8.43, 7.953, 12.716], [4.967, 3.49, 6.152], [1.839, 7.519, 6.057], [5.458, 7.336, 12.281], [8.409, 1.913, 6.029], [7.998, 6.759, 7.904], [3.024, 1.074, 8.39], [6.227, 5.228, 23.032], [7.339, 3.478, 22.741], [4.882, 0.143, 20.352], [10.06, 10.476, 22.544], [8.774, 2.569, 17.767], [7.669, 1.729, 24.555], [2.198, 8.816, 17.162], [4.86, 1.726, 24.507], [10.059, 3.471, 22.539], [3.563, 10.476, 24.13], [3.04, 10.099, 19.753], [2.091, 10.475, 22.738], [7.34, 10.48, 22.742], [1.736, 8.707, 19.094], [0.975, 1.725, 23.02], [6.063, 5.262, 20.89], [0.977, 8.726, 23.023], [2.419, 8.727, 24.553], [2.418, 1.728, 24.546], [8.815, 3.476, 24.128], [0.977, 5.224, 23.022], [7.264, 5.392, 18.961], [8.657, 1.994, 20.202], [6.112, 9.235, 14.268], [6.228, 8.73, 23.03], [7.782, 7.665, 15.491], [9.818, 7.036, 20.434], [0.723, 6.856, 18.93], [4.811, 10.478, 22.547], [4.797, 6.894, 20.395], [2.035, 5.248, 19.269], [8.814, 10.478, 24.13], [7.671, 5.227, 24.557], [9.989, 3.463, 20.464], [10.113, 1.727, 24.5], [4.861, 5.227, 24.506], [2.089, 6.976, 22.739], [6.225, 1.729, 23.031], [5.208, 1.195, 18.409], [0.987, 3.449, 19.068], [3.563, 6.975, 24.131], [3.561, 3.476, 24.13], [9.438, 10.478, 20.439], [10.058, 6.975, 22.54], [4.861, 8.725, 24.503], [3.512, 1.863, 20.636], [2.418, 5.226, 24.552], [0.944, 8.785, 14.674], [8.797, 5.124, 20.278], [8.817, 6.976, 24.131], [7.671, 8.732, 24.557], [0.608, 1.67, 20.937], [4.828, 3.442, 20.382], [5.76, 6.603, 18.71], [4.81, 6.976, 22.547], [10.113, 5.224, 24.496], [4.81, 3.476, 22.548], [2.09, 3.478, 22.735], [10.113, 8.721, 24.499], [8.58, 7.093, 18.621], [0.83, 8.554, 20.923], [5.535, 8.761, 20.814], [6.034, 1.76, 20.907], [0.867, 10.142, 16.245], [3.549, 5.153, 20.542], [7.339, 6.979, 22.747], [1.962, 1.502, 19.39], [6.742, 4.592, 15.603], [0.443, 10.442, 18.968], [8.778, 8.668, 20.777], [5.411, 3.43, 16.472], [3.31, 7.287, 19.0], [6.83, 5.719, 13.958], [2.463, 5.581, 17.194], [5.08, 6.169, 16.125], [1.247, 3.882, 12.541], [7.263, 1.642, 18.624], [2.416, 0.129, 14.667], [7.32, 0.764, 16.852], [10.488, 6.184, 16.029], [3.477, 1.716, 14.011], [3.971, 2.368, 17.057], [7.866, 5.364, 16.997], [3.981, 7.418, 16.844], [4.706, 1.11, 15.518], [3.793, 3.488, 13.19], [9.898, 8.877, 16.912], [0.768, 5.247, 20.924], [3.53, 3.419, 18.596], [7.573, 10.489, 19.424], [8.129, 3.154, 15.278], [6.836, 7.565, 13.649], [0.1, 3.533, 16.151], [2.161, 5.391, 14.297], [9.07, 7.248, 16.776], [1.342, 4.875, 15.878], [5.132, 8.86, 17.181], [6.002, 10.156, 15.994], [10.036, 1.094, 15.867]]}, "structure_after_r2SCAN": {"cell_angstrom": [10.5, 10.5, 30.0], "elements": "Si O Si Si Si O O O O Si O O Si O O O O O Si O O Si O O Si Si O Si O Si O O O O Si O O Si O Si O O O Si Si O Si Si Si O Si O O O Si O O O O O O O O Si O O O O O Si O O Hf O Hf O O O O O O Hf O O O Hf Hf O Hf O O Hf Hf Hf O O Hf O Hf O O Hf Hf Hf O Hf O O O Hf O O Hf Hf Hf O O O O O O Hf O O Hf O O O O O O O O O O Hf O O Hf Hf O O O O O O O O Ta O O O Sn Ta O Ta O O O O O O O Ta O O Ta Ta O Sn O", "tags": "000010011100010000011100110110011101101110000110110000111001101111001000221212122212212122222111211121122122221122122121122111222221111112111111111111111111111111111111111", "positions_angstrom": [[8.664, 9.329, 6.436], [10.185, 8.838, 6.375], [7.684, 6.596, 6.289], [7.259, 2.282, 8.715], [8.969, 8.678, 11.374], [2.057, 10.131, 6.357], [5.978, 1.662, 7.922], [3.179, 5.716, 11.924], [5.384, 5.301, 10.64], [2.801, 2.401, 9.27], [9.453, 3.037, 5.443], [3.985, 9.291, 7.833], [4.941, 5.082, 6.463], [10.284, 0.219, 9.525], [10.035, 4.465, 7.692], [1.264, 8.725, 8.421], [8.048, 9.364, 7.956], [1.68, 3.224, 8.489], [7.469, 8.053, 8.756], [3.852, 0.759, 12.263], [3.794, 7.296, 9.963], [2.433, 8.912, 14.115], [6.226, 5.941, 5.946], [8.746, 0.332, 5.826], [5.3, 4.348, 9.364], [4.444, 6.47, 11.235], [8.416, 2.32, 7.6], [9.252, 0.944, 10.575], [2.029, 2.28, 10.697], [5.539, 1.998, 6.376], [4.389, 0.881, 6.105], [2.742, 2.904, 15.584], [2.055, 10.016, 10.587], [7.845, 1.398, 9.925], [3.386, 0.126, 7.147], [2.392, 1.006, 17.341], [0.488, 4.557, 10.188], [2.026, 5.938, 6.31], [8.876, 10.282, 11.658], [3.412, 9.928, 11.474], [6.79, 3.723, 9.234], [6.88, 1.986, 5.453], [7.811, 8.13, 5.688], [4.512, 8.522, 9.134], [0.859, 4.606, 8.606], [9.961, 2.258, 11.229], [9.243, 2.345, 16.075], [1.22, 8.806, 6.8], [0.761, 3.22, 11.124], [4.183, 3.187, 9.529], [9.922, 4.499, 6.063], [8.8, 5.603, 5.667], [1.813, 5.718, 7.911], [5.887, 7.891, 8.615], [2.666, 4.559, 12.91], [6.452, 3.336, 18.908], [3.444, 7.964, 14.986], [4.932, 5.23, 8.066], [3.539, 5.602, 5.844], [10.454, 8.399, 10.766], [2.999, 8.808, 12.6], [0.9, 5.006, 5.546], [4.591, 9.603, 10.384], [0.785, 9.442, 9.804], [7.903, 8.158, 10.274], [8.46, 7.863, 12.68], [4.967, 3.49, 6.152], [1.839, 7.519, 6.057], [5.436, 7.305, 12.233], [8.409, 1.913, 6.029], [7.998, 6.759, 7.904], [3.024, 1.074, 8.39], [6.248, 5.064, 22.938], [7.36, 3.314, 22.648], [4.918, -0.025, 20.265], [10.081, 10.311, 22.45], [8.773, 2.429, 17.658], [7.691, 1.564, 24.462], [2.148, 8.67, 17.064], [4.882, 1.561, 24.414], [10.08, 3.306, 22.446], [3.584, 10.311, 24.037], [3.085, 9.943, 19.641], [2.112, 10.31, 22.645], [7.362, 10.316, 22.648], [1.776, 8.549, 19.01], [0.996, 1.561, 22.927], [6.093, 5.087, 20.795], [0.998, 8.561, 22.93], [2.44, 8.562, 24.46], [2.439, 1.564, 24.453], [8.836, 3.311, 24.035], [0.998, 5.06, 22.928], [7.308, 5.217, 18.874], [8.698, 1.828, 20.09], [6.132, 9.103, 14.212], [6.249, 8.565, 22.936], [7.782, 7.48, 15.4], [9.857, 6.86, 20.342], [0.786, 6.694, 18.863], [4.832, 10.314, 22.454], [4.848, 6.738, 20.285], [2.06, 5.068, 19.175], [8.835, 10.313, 24.037], [7.693, 5.062, 24.464], [10.023, 3.298, 20.379], [10.134, 1.562, 24.406], [4.882, 5.062, 24.413], [2.11, 6.811, 22.646], [6.246, 1.564, 22.937], [5.202, 1.054, 18.287], [1.004, 3.285, 18.967], [3.585, 6.81, 24.038], [3.582, 3.311, 24.037], [9.469, 10.3, 20.34], [10.079, 6.81, 22.446], [4.882, 8.561, 24.41], [3.547, 1.691, 20.565], [2.439, 5.061, 24.459], [0.902, 8.687, 14.557], [8.828, 4.941, 20.201], [8.838, 6.811, 24.038], [7.692, 8.567, 24.464], [0.64, 1.501, 20.841], [4.852, 3.289, 20.301], [5.896, 6.52, 18.669], [4.831, 6.811, 22.453], [10.134, 5.059, 24.403], [4.831, 3.311, 22.455], [2.111, 3.313, 22.642], [10.134, 8.556, 24.406], [8.67, 6.858, 18.525], [0.851, 8.414, 20.828], [5.548, 8.604, 20.737], [6.071, 1.602, 20.791], [0.804, 9.998, 16.152], [3.587, 5.016, 20.43], [7.36, 6.815, 22.654], [1.998, 1.336, 19.313], [6.706, 4.453, 15.477], [0.47, 10.271, 18.86], [8.807, 8.491, 20.643], [5.333, 3.34, 16.343], [3.376, 7.149, 18.853], [6.782, 5.587, 13.837], [2.426, 5.366, 17.123], [5.046, 6.077, 16.061], [1.233, 3.836, 12.542], [7.29, 1.498, 18.55], [2.362, 0.044, 14.586], [7.32, 0.638, 16.761], [10.5, 6.007, 15.953], [3.428, 1.647, 13.97], [3.987, 2.206, 17.003], [7.821, 5.188, 16.892], [3.941, 7.341, 16.735], [4.702, 0.99, 15.415], [3.785, 3.416, 13.14], [9.87, 8.705, 16.818], [0.8, 5.069, 20.834], [3.544, 3.241, 18.545], [7.573, 10.333, 19.339], [8.048, 2.986, 15.166], [6.852, 7.439, 13.58], [0.035, 3.373, 15.954], [2.213, 5.33, 14.268], [9.086, 7.051, 16.671], [1.36, 4.66, 15.774], [5.098, 8.766, 17.085], [6.0, 10.046, 15.903], [9.967, 0.929, 15.747]]}, "run_times": ["melt and quench of 2 cells with the learned potential PET-MAD, 64 runs (171 atoms): 2,475 to 5,397 s each on 4 vCPUs (AMD EPYC, Intel Xeon).", "r²SCAN relaxation, 128 runs (171 atoms): 139 to 2,448 s each on 16 vCPUs (AMD EPYC, Intel Xeon).", "HSE06 single point, 4 runs (171 atoms): 484 to 1,053 s each on 16 vCPUs (AMD EPYC, Intel Xeon)."]}